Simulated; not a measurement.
{"formula": "CuSe4S2Br2", "space_group": "P-1", "property": "orbital make-up of the electronic states", "method": {"name": "r²SCAN+rVV10, with Löwdin's projections of the states", "program": "our DFT code", "known_error": "In our tests on 61 crystals, our DFT code and VASP agreed within 0.05 eV on a centre and 1 point on a share nine times in ten, but another choice of orbitals often changes a share by 10 to 60% of itself, and typically moves a centre by 0.1 eV, or by 0.3 for an early metal's d and 0.7 for a metal's p."}, "notes": ["Our DFT code projects the states on free atoms' orbitals, made orthogonal by Löwdin's method, and our own script averages over energy, so counts and shares are approximate.", "A shell's centre is the mean energy of the middle 80% of its filled states, over all its element's atoms, and its marks are the means around their 10% and 90% points. Its count includes its share of the bonds, so a formally empty shell has one too.", "Energies are from the valence-band top, and states are counted down to −12 eV, or −17 for Se 4p, S 3p and Br 4p. A shell may have gaps between its marks, so its centre is a mean and needn't be a level. Weight in a distant band can pull a mark far out, and the centre too.", "The shares of the highest filled and the lowest empty state are means over any states that are degenerate with them. Those within 0.3 eV can differ, since a flatter band nearby can outweigh that state.", "The rest of the states lies in shells that aren't named, such as most elements' outer s, or in no orbital, as between the atoms. Most metals' empty p shells aren't projected on, so their neighbours' counts and shares take in part of that weight.", "These states are calculated without spin–orbit coupling, which would split Br 4p and Se 4p.", "The remaining notes are on the crystal's structure and ground state.", "r²SCAN binds monovalent Cu in halides too weakly against divalent Cu and the metal, by 0.3 to 0.5 eV for each Cu atom in our tests against measurement. So it makes the real CuCl, CuBr and CuI unstable, and halides with less Cu too stable.", "Without a U, the gap in r²SCAN+rVV10 of a compound with moments on an open d shell can be several times too narrow.", "r²SCAN+rVV10 can choose the wrong magnetic order, or give one to a crystal that really has none."], "caution": "The crystal's structure or ground state is in some doubt; see the notes after the results.", "structure": {"cell": {"a": 4.105, "b": 7.665, "c": 7.909, "alpha": 65.95, "beta": 87.22, "gamma": 83.97}, "sites": [["Cu", "1a", 0, 0, 0], ["Se", "2i", 0.1537, 0.2328, 0.4775], ["Se", "2i", 0.1634, 0.7208, 0.2792], ["S", "2i", 0.069, 0.5141, 0.7557], ["Br", "2i", 0.4351, 0.8636, 0.8565]], "relaxed_in": "r²SCAN+rVV10", "starting_structure": "a calculated one, made by putting other elements into a structure from the Materials Project or the Crystallography Open Database and relaxing it with the learned potential PET-OMat"}, "values": {"filled_shells": {"Cu 3d": {"electrons_per_atom": 9.5, "centre_eV": -2.54, "lower_mark_eV": -3.9, "upper_mark_eV": -1.2}, "Se 4p": {"electrons_per_atom": 4.0, "centre_eV": null, "lower_mark_eV": null, "upper_mark_eV": -0.6}, "S 3p": {"electrons_per_atom": 4.2, "centre_eV": null, "lower_mark_eV": null, "upper_mark_eV": -0.7}, "Br 4p": {"electrons_per_atom": 5.5, "centre_eV": -2.23, "lower_mark_eV": -4.4, "upper_mark_eV": -0.8}}, "shares_within_0.3_eV_of_the_valence_band_top_percent": {"Se 4p": 52, "S 3p": 19, "Br 4p": 15, "Cu 3d": 9, "the rest": 4}, "shares_within_0.3_eV_of_the_conduction_band_bottom_percent": {"Cu 3d": 34, "Se 4p": 34, "Br 4p": 24, "S 3p": 4, "the rest": 4}, "shares_of_the_highest_filled_state_percent": {"Se 4p": 55, "Br 4p": 24, "Cu 3d": 14, "S 3p": 4, "the rest": 3}, "shares_of_the_lowest_empty_state_percent": {"Cu 3d": 35, "Se 4p": 33, "Br 4p": 22, "S 3p": 5, "the rest": 4}}, "ground_state": {"method": "r²SCAN+rVV10", "program": "our DFT code", "energy_above_hull_meV_per_atom": 33, "magnetic_order": "antiferromagnetic"}, "notes_on_the_results": {"notes": ["Part of Se 4p lies far down, among the s bands, which pull its lower mark down to −8.0 eV, and can pull its centre too, which comes out at −3.43 eV, so neither is given as a value.", "Part of S 3p lies far down, among the s bands, which pull its lower mark down to −7.9 eV, and can pull its centre too, which comes out at −3.27 eV, so neither is given as a value.", "The remaining notes are on the crystal's structure and ground state.", "The crystal's relaxation moved far from the starting structure."]}, "run_times": {"this_property": ["Our DFT code, r²SCAN+rVV10 single point with density of states (18 atoms, 84 k-points, 392-point k-mesh for the density of states, spin-polarised): 3.4 min on 16 vCPUs (Intel Xeon)."]}}